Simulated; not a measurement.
{"formula": "Fe2Rh3Pt3", "space_group": "Pmmm", "property": "orbital make-up of the electronic states", "method": {"name": "r²SCAN, with Löwdin's projections of the states", "program": "our DFT code", "known_error": "In our tests on 61 crystals, our DFT code and VASP agreed within 0.05 eV on a centre and 1 point on a share nine times in ten, but another choice of orbitals often changes a share by 10 to 60% of itself, and typically moves a centre by 0.1 eV, or by 0.3 for an early metal's d and 0.7 for a metal's p."}, "notes": ["Our DFT code projects the states on free atoms' orbitals, made orthogonal by Löwdin's method, and our own script averages over energy, so counts and shares are approximate.", "A shell's centre is the mean energy of the middle 80% of its filled states, over all its element's atoms, and its marks are the means around their 10% and 90% points. Its count includes its share of the bonds, so a formally empty shell has one too.", "Energies are from the Fermi level, and states are counted down to −12 eV. A shell may have gaps between its marks, so its centre is a mean and needn't be a level. Weight in a distant band can pull a mark far out, and the centre too.", "Densities of states are of both spins, and are converged to about 5%, except beside narrow peaks and in dips. Those at the Fermi level are averaged over about 0.1 eV, so beside a steep edge they take in its tail.", "The rest of the states lies in shells that aren't named, such as most elements' outer s, or in no orbital, as between the atoms. Most metals' empty p shells aren't projected on, so their neighbours' counts and shares take in part of that weight.", "These states are calculated without spin–orbit coupling, which would split Pt 5d.", "The remaining notes are on the crystal's structure and ground state.", "r²SCAN can give a metal moments that are too large, or that the real one lacks, and can choose the wrong order."], "values": {"filled_shells": {"Fe 3d": {"electrons_per_atom": 6.4, "centre_eV": -3.87, "lower_mark_eV": -5.8, "upper_mark_eV": -1.2}, "Rh 4d": {"electrons_per_atom": 8.3, "centre_eV": -2.76, "lower_mark_eV": -5.6, "upper_mark_eV": -0.7}, "Pt 5d": {"electrons_per_atom": 8.9, "centre_eV": -3.86, "lower_mark_eV": -6.1, "upper_mark_eV": -1.2}}, "states_at_the_fermi_level_per_eV_per_atom": 0.57, "mean_states_per_eV_per_atom_in_ranges_from_the_fermi_level": {"−1.5 to 0 eV": 1.18, "−0.3 to 0 eV": 0.56, "0 to 0.3 eV": 0.67, "0 to 1.5 eV": 1.02}, "shares_at_the_fermi_level_percent": {"Rh 4d": 47, "Pt 5d": 29, "Fe 3d": 12, "the rest": 12}, "states_at_the_fermi_level_per_eV_per_atom_of_its_element": {"Fe 3d": 0.26, "Rh 4d": 0.72, "Pt 5d": 0.44}}, "structure": {"cell": {"a": 3.833, "b": 3.856, "c": 7.612}, "sites": [["Fe", "2q", 0, 0, 0.2461], ["Rh", "1b", 0.5, 0, 0], ["Rh", "1d", 0.5, 0, 0.5], ["Rh", "1e", 0, 0.5, 0], ["Pt", "1g", 0, 0.5, 0.5], ["Pt", "2t", 0.5, 0.5, 0.2478]], "relaxed_in": "r²SCAN", "starting_structure": "a calculated one from the Alexandria database"}, "ground_state": {"method": "r²SCAN", "program": "our DFT code", "energy_above_hull_meV_per_atom": 0, "magnetic_order": "ferromagnetic"}, "notes_on_the_results": {"notes": ["Within 1.5 eV of the Fermi level the density of states, per eV and atom and averaged over about 0.1 eV, is highest (1.72) at −1.20 eV. Within 1.5 eV of the Fermi level it is lowest (0.56) at −0.20 eV."]}, "run_times": {"this_property": ["Our DFT code, r²SCAN single point with density of states (8 atoms, 405 k-points, 2,601-point k-mesh for the density of states, spin-polarised): 50 s on 16 vCPUs (AMD EPYC)."]}}